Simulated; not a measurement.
{"formula": "Na3AmF8", "space_group": "I4/mmm", "property": "orbital make-up of the electronic states", "method": {"name": "r²SCAN, with Löwdin's projections of the states", "program": "our DFT code", "known_error": "In our tests on 61 crystals, our DFT code and VASP agreed within 0.05 eV on a centre and 1 point on a share nine times in ten, but another choice of orbitals often changes a share by 10 to 60% of itself, and typically moves a centre by 0.1 eV, or by 0.3 for an early metal's d and 0.7 for a metal's p."}, "notes": ["Our DFT code projects the states on free atoms' orbitals, made orthogonal by Löwdin's method, and our own script averages over energy, so counts and shares are approximate.", "A shell's centre is the mean energy of the middle 80% of its filled states, over all its element's atoms, and its marks are the means around their 10% and 90% points. Its count includes its share of the bonds, so a formally empty shell has one too.", "What a shell has below the lowest energy that is counted, as in the 2s bands of N, O and F, is left out, so its count can be short.", "Energies are from the valence-band top, and states are counted down to −12 eV. A shell may have gaps between its marks, so its centre is a mean and needn't be a level. Weight in a distant band can pull a mark far out, and the centre too.", "In reality the 5f states of Am are much changed by spin–orbit coupling and by correlation, which are left out, so their figures are only a rough guide.", "The shares of the highest filled and the lowest empty state are means over any states that are degenerate with them. Those within 0.3 eV can differ, since a flatter band nearby can outweigh that state.", "The rest of the states lies in shells that aren't named, such as most elements' outer s, or in no orbital, as between the atoms. Most metals' empty p shells aren't projected on, so their neighbours' counts and shares take in part of that weight.", "The d shell of Am is wide enough to take in part of the neighbours' states, so its weight in the filled states can be too high.", "The remaining notes are on the crystal's structure and ground state.", "Nearly all the compounds of Am from which the hull is built are copies of like elements' compounds, so a missing competing phase is likelier than usual.", "A partly filled 5f shell has several states in r²SCAN, and a calculation can end in one that is up to 0.1 eV per atom above the lowest, with another gap and another ranking of the magnetic orders. In our tests against measurement, r²SCAN bound trivalent americium too weakly, by about 0.8 eV for each Am atom, and tetravalent by 0.4. So it can make americium divalent where it really isn't.", "r²SCAN puts the filled 5f levels of americium too high and the empty ones too low, so the real gap may be much wider than r²SCAN's, as it was by 1.5 to 2 eV in our tests of three dioxides.", "r²SCAN can choose the wrong magnetic order, or give one to a crystal that really has none."], "caution": "The crystal's structure or ground state is in some doubt; see the notes after the results.", "structure": {"cell": {"a": 5.397, "c": 10.652}, "sites": [["Na", "2a", 0, 0, 0], ["Na", "4d", 0, 0.5, 0.25], ["Am", "2b", 0, 0, 0.5], ["F", "16m", 0.2336, 0.2336, 0.3831]], "relaxed_in": "r²SCAN", "starting_structure": "a calculated one, made by putting other elements into a structure from the Materials Project or the Crystallography Open Database, with its cell estimated from like compounds, by learned potentials and a fit to DFT's volumes"}, "values": {"filled_shells": {"Am 6d": {"electrons_per_atom": 1.2, "centre_eV": -3.44, "lower_mark_eV": -3.7, "upper_mark_eV": -2.9}, "Am 5f": {"electrons_per_atom": 5.5, "centre_eV": -1.86, "lower_mark_eV": -3.3, "upper_mark_eV": -0.5}, "F 2p": {"electrons_per_atom": 5.5, "centre_eV": -2.2, "lower_mark_eV": -3.5, "upper_mark_eV": -1.0}}, "shares_within_0.3_eV_of_the_valence_band_top_percent": {"F 2p": 51, "Am 5f": 46, "the rest": 3}, "shares_within_0.3_eV_of_the_conduction_band_bottom_percent": {"Am 5f": 73, "F 2p": 24, "the rest": 3}, "shares_of_the_highest_filled_state_percent": {"F 2p": 57, "Am 5f": 41, "the rest": 3}, "shares_of_the_lowest_empty_state_percent": {"Am 5f": 80, "F 2p": 16, "the rest": 4}, "other_spins_edge_below_the_valence_band_top_eV": 0.68, "other_spins_edge_above_the_conduction_band_bottom_eV": 1.43, "top_and_bottom_have_opposite_spins": false}, "ground_state": {"method": "r²SCAN", "program": "our DFT code", "energy_above_hull_meV_per_atom": 0, "magnetic_order": "ferromagnetic", "kind_of_order_is_decided_in_this_method": false}, "notes_on_the_results": {"notes": ["The remaining notes are on the crystal's structure and ground state.", "The ground state's moments on americium are the spins alone, without the orbital moments that spin–orbit coupling brings. The real moments on americium, and their order, may be quite different, or they may vanish.", "The magnetic order is undecided, since the lowest states are too close to rank with confidence.", "A distortion to a lower symmetry strains the crystal by up to 0.8%, which is averaged out in the structure that is given."]}, "run_times": {"this_property": ["Our DFT code, r²SCAN single point with density of states (12 atoms, 6×6×6 k-mesh, 12×12×12 k-mesh for the density of states, spin-polarised): 55 s on 16 vCPUs (Intel Xeon)."]}}